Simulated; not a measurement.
{"formula": "Sc2Pd2Zn", "space_group": "Immm", "property": "relaxed structure and formation energy", "method": {"name": "r²SCAN", "program": "dft", "known_error": "On alloys and other crystals with few anions or none in our tests, it missed measured formation enthalpies by 0.05 eV per atom and volumes by 1.5% on average. Its competing phases and elements may have used any of our builds. Put on one zero, their energies agreed within 0.13 meV per atom in nine of ten, but about one magnetic run in fifty ended in another state."}, "notes": ["A learned potential took the relaxation's first steps, and DFT finished it. No distortion of lower symmetry was looked for, except any that an order of spins or orbitals brings, so the crystal may be unstable against one.", "The hull is built from a list of measured and predicted phases of these elements, in the same method. Most of those were relaxed by a learned potential and then loosely by DFT, which in a few left the potential's cell as it was.", "In our tests the cohesive energies of 22 transition metals missed by 0.4 eV per atom on average, and a compound carries its elements' errors in proportion.", "The states at the Fermi level are averaged over about 0.1 eV.", "The formation energy is relative to hcp Sc (ferromagnetic in r²SCAN, unlike the real metal; the moments lower that metal by about 40 meV per Sc atom), fcc Pd (ferromagnetic in r²SCAN, unlike the real metal; the moments lower that metal by about 10 meV per Pd atom) and hcp Zn.", "Our list of phases has no other structure of this formula, so none was compared."], "structure": {"cell": {"a": 4.249, "b": 5.532, "c": 7.647}, "sites": [["Sc", "4i", 0, 0, 0.2988], ["Pd", "4g", 0, 0.2637, 0], ["Zn", "2b", 0, 0.5, 0.5]], "relaxed_in": "r²SCAN", "before_relaxation": {"source": "a calculated one from the Alexandria database", "space_group": "Immm", "cell": {"a": 4.311, "b": 5.559, "c": 7.653}, "sites": [["Sc", "4i", 0, 0, 0.2995], ["Pd", "4g", 0, 0.2636, 0], ["Zn", "2b", 0, 0.5, 0.5]]}}, "values": {"formation_energy_eV_per_atom": -0.758, "energy_above_hull_meV_per_atom": 49, "cohesive_energy_eV_per_atom": 4.3, "band_gap_eV": 0.0, "states_at_fermi_level_per_eV_per_atom": 0.63, "unenhanced_sommerfeld_coefficient_mJ_per_K2_per_mol_of_atoms": 1.48, "density_g_per_cm3": 6.8, "volume_Å3_per_atom": 17.97, "magnetic_order": "none", "dimensions_of_bonding": 3, "is_polar": false, "nearest_neighbours_Å": {"Pd–Zn": 2.58, "Sc–Pd": 2.71}, "neighbours": {"Sc": "6 Pd (2 at 2.71 and 4 at 2.93 Å), 5 Sc (1 at 3.08 and 4 at 3.57 Å) and 4 Zn (2 at 3.12 and 2 at 3.17 Å)", "Pd": "2 Zn at 2.58 Å, 2 Pd at 2.61 and 2.92 Å and 6 Sc (2 at 2.71 and 4 at 2.93 Å)", "Zn": "4 Pd at 2.58 Å and 8 Sc (4 at 3.12 and 4 at 3.17 Å) [distorted icosahedron]"}, "lowest_mixture_of_other_formulas": [{"formula": "ScPdZn", "space_group": "Cmcm", "share_of_atoms": 0.6, "formation_energy_eV_per_atom": -0.739, "structure_is_from": "the Materials Project"}, {"formula": "ScPd", "space_group": "Pm-3m", "share_of_atoms": 0.4, "formation_energy_eV_per_atom": -0.908, "structure_is_from": "the Materials Project"}], "energy_above_that_mixture_meV_per_atom": 49}, "notes_on_the_results": {"notes": ["No lower state came from starting with parallel or opposed spins."]}, "run_times": {"relaxation_and_ground_state": ["The learned potential PET-MAD, first guess at the structure, which DFT may not use (5 atoms): 15 s on 4 vCPUs (AMD EPYC).", "r²SCAN single point, 9 runs: from 7 s (5 atoms, 432 k-points, light settings) to 19 s (10 atoms, 216 k-points, spin-polarised, light settings) on 4 vCPUs (AMD EPYC), summing to 1.9 min.", "r²SCAN single point, 2 runs (10 atoms, 216 k-points, spin-polarised, light settings): 11 to 12 s each on 16 vCPUs (AMD EPYC).", "r²SCAN relaxation (5 atoms, 576 k-points, 5 steps): 13 s on 4 vCPUs (AMD EPYC).", "r²SCAN single point with band energies (5 atoms, 576 k-points, bands at 398 k-points): 19 s on 4 vCPUs (AMD EPYC).", "Together these used 17 vCPU-minutes."]}}